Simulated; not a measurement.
{"formula": "AlSbO4", "space_group": "Pnc2", "property": "electric field gradients and quadrupole couplings", "method": {"name": "r²SCAN", "program": "dft", "known_error": "In our tests on 74 crystals, 83 quadrupole couplings of various elements lay typically 10% from the measured ones, and within 25% four times in five, though small ones can be far off."}, "notes": ["The gradients are for atoms at rest. Vzz is the tensor's principal value of largest size. A coupling is the size of eQVzz/h, for the isotope's tabulated quadrupole moment Q (Stone, IAEA, INDC(NDS)-0833, 2021). A site's number counts its element's sites in the structure's order.", "Spin–orbit coupling is left out, which can move the gradients at and beside Sb. In our tests it moved some heavy elements' by next to nothing, and Bi's in Bi₂Se₃ by over half.", "The remaining notes are on the crystal's structure and ground state.", "The gap in r²SCAN is typically 20 to 30% too narrow, by our tests."], "caution": "Some of these results are doubtful; see the notes after them.", "structure": {"cell": {"a": 4.881, "b": 4.489, "c": 5.518}, "sites": [["Al", "2a", 0, 0, 0], ["Sb", "2b", 0.5, 0, 0.3214], ["O", "4c", 0.1667, 0.2341, 0.2735], ["O", "4c", 0.3201, 0.7258, 0.5472]], "relaxed_in": "r²SCAN", "starting_structure": "a calculated one from the Alexandria database"}, "values": {"sites": {"Al": {"Vzz_1e21_V_per_m2": 0.6, "asymmetry": 0.71, "isotope": "27Al", "quadrupole_coupling_size_MHz": 2.14, "highest_NQR_line_MHz": 0.593}, "Sb": {"Vzz_1e21_V_per_m2": -12.3, "asymmetry": 0.38, "Vzz_axis": "towards a neighbouring O", "isotope": "121Sb", "quadrupole_coupling_size_MHz": 161, "highest_NQR_line_MHz": 47.0}, "O1": {"Vzz_1e21_V_per_m2": 9.89, "asymmetry": 0.99, "isotope": "17O", "quadrupole_coupling_size_MHz": 6.12, "highest_NQR_line_MHz": 1.62}, "O2": {"Vzz_1e21_V_per_m2": -10.7, "asymmetry": 0.76, "isotope": "17O", "quadrupole_coupling_size_MHz": 6.61, "highest_NQR_line_MHz": 1.82}}}, "ground_state": {"method": "r²SCAN", "program": "dft", "energy_above_hull_meV_per_atom": 34, "magnetic_order": "none"}, "notes_on_the_results": {"notes": ["By Löwdin's projections, Sb's p orbital along the axis of Vzz holds 0.58 electrons, and the two across it 0.57 each on average. These counts move charge from anions to cations, so they compare only between sites with like neighbours, and to about 0.03 electron. In our tests an imbalance of under 0.2 electron followed the gradient poorly.", "Where the asymmetry is near 1, Vzz's sign and axis say little.", "The remaining notes are on the crystal's structure and ground state.", "The crystal lies 34 meV per atom above another structure of this formula, one from OQMD in space group I4_1md."]}, "run_times": {"this_property": ["r²SCAN single point with electric field gradients (12 atoms, 300 k-points): 15 s on 4 vCPUs (AMD EPYC).", "r²SCAN single point (12 atoms, 300 k-points): 22 s on 4 vCPUs (AMD EPYC).", "Together these used 2.5 vCPU-minutes."]}}